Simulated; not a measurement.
{"formula": "RbSiAsS4", "space_group": "P2_1/m", "property": "effective masses", "method": {"name": "r²SCAN+rVV10 without spin–orbit coupling or phonons, as the bare bands' conductivity masses, averaged over each edge's carriers at 300 K", "program": "The DFT code and BoltzTraP2 26.3.1", "known_error": "In our tests against HSE06 with spin–orbit coupling, r²SCAN's mean masses were 8% off for the electrons of 12 semiconductors and 13% off for the holes of nine, which were mostly too light."}, "notes": ["A carrier's mass is the harmonic mean over directions.", "The distance to the next band is the least at one k-point, among the states within 0.1 eV of the edge.", "Coordinates of k are in the reciprocal axes of the conventional cell.", "The remaining notes are on the crystal's structure and ground state.", "The gap in r²SCAN+rVV10 is typically 20 to 30% too narrow, by our tests."], "caution": "Some of these results are doubtful; see the notes after them.", "structure": {"cell": {"a": 6.423, "b": 6.532, "c": 9.152, "beta": 110.38}, "sites": [["Rb", "2e", 0.2299, 0.25, 0.4482], ["Si", "2e", 0.7467, 0.25, 0.8263], ["As", "2e", 0.2824, 0.25, 0.0322], ["S", "2e", 0.9031, 0.25, 0.6671], ["S", "2e", 0.9475, 0.25, 0.071], ["S", "4f", 0.4812, 0.0052, 0.2076]], "relaxed_in": "r²SCAN+rVV10", "starting_structure": "a calculated one from the Alexandria database"}, "values": {"electron_mass_mₑ": 0.61, "electron_masses_by_direction_mₑ": {"along b": 0.28, "at 6° from a": 0.79, "at 6° from the normal to the ab plane": 10}, "electron_density_of_states_mass_mₑ": 1.2, "effective_density_of_conduction_states_at_300_K_per_cm3": 3.3e+19, "conduction_bottom_at": "Γ", "distance_to_the_next_conduction_band_eV": 0.29, "hole_mass_mₑ": 2.5, "hole_masses_by_direction_mₑ": {"at 10° from [10−1]": 2.4, "along b": 2.5, "at 11° from [101]": 2.7}, "hole_density_of_states_mass_mₑ": 4.0, "effective_density_of_valence_states_at_300_K_per_cm3": 2e+20, "valence_top_at": "zone-boundary point k = (0.5, 0, −0.5)", "distance_to_the_next_valence_band_eV": 0.0}, "ground_state": {"method": "r²SCAN+rVV10", "program": "dft", "energy_above_hull_meV_per_atom": 43, "magnetic_order": "none"}, "notes_on_the_results": {"notes": ["HSE06 puts the valence top near k = (0.27, 0.18, 0.18), so the holes' masses may differ from these.", "The remaining notes are on the crystal's structure and ground state.", "The crystal's relaxation moved far from the starting structure."]}, "run_times": {"this_property": ["r²SCAN+rVV10 single point with band energies, 6 runs (14 atoms, 24 k-points): from 13 s (bands at 55 k-points) to 36 s (bands at 320 k-points) on 16 vCPUs (Intel Xeon), summing to 1.9 min.", "BoltzTraP2, band interpolation and Boltzmann transport (14 atoms, 7 bands, 803 irreducible k-points): 25 s on 4 vCPUs (AMD EPYC).", "Together these used 33 vCPU-minutes."]}}